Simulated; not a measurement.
{"formula": "AgPdO2", "space_group": "I4_122", "property": "band gap", "method": {"name": "HSE06, without phonons or spin–orbit coupling", "program": "dft", "known_error": "We have no test on such magnets, and in our tests on 44 magnetic insulators of 3d metals HSE06 missed the measured gap by 0.7 eV on average."}, "notes": ["Whether the gap is direct is judged in the zone of the magnetic cell, which is twice as large as the crystal's primitive cell and folds its bands.", "The remaining notes are on the crystal's structure and ground state.", "r²SCAN can choose the wrong magnetic order, or give one to a crystal that really has none."], "caution": "The crystal's structure or ground state is in some doubt; see the notes after the results.", "values": {"band_gap_eV": 1.31, "gap_type": "indirect", "least_direct_gap_eV": 1.46, "sizes_of_the_largest_moments_within_atomic_spheres_μB": {"Ag": 0.45, "O": 0.24}}, "structure": {"cell": {"a": 4.451, "c": 10.885}, "sites": [["Ag", "4a", 0, 0, 0], ["Pd", "4b", 0, 0, 0.5], ["O", "8f", 0.2721, 0.25, 0.125]], "relaxed_in": "r²SCAN", "starting_structure": "a calculated one from the Alexandria database"}, "ground_state": {"method": "r²SCAN", "program": "dft", "energy_above_hull_meV_per_atom": 68, "band_gap_eV": 0.07, "magnetic_order": "antiferromagnetic"}, "notes_on_the_results": {"notes": ["The remaining notes are on the crystal's structure and ground state.", "The crystal lies 68 meV per atom above another structure of this formula, one from the Materials Project in space group P2/m.", "In its magnetic order, a distortion strains the crystal by up to 0.5% and shifts atoms by up to 0.02 Å, which is averaged out in the structure that is given."]}, "run_times": {"this_property": ["HSE06 single point with band energies, 2 runs (16 atoms, 36 k-points, spin-polarised): 73 s (bands at 9 k-points) and 75 s (bands at 5 k-points) on 16 vCPUs (Intel Xeon)."]}}